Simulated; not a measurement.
{"formula": "NaZnGaF6", "space_group": "P-31c", "property": "spin–orbit splittings at the band edges", "method": {"name": "r²SCAN with spin–orbit coupling", "program": "dft", "known_error": "In our tests on 11 semiconductors with no atom heavier than tellurium, r²SCAN's split-off energies were typically 5% under the measured ones (in Carrier and Wei, arXiv:cond-mat/0403409), while its gaps are usually too narrow, and its spin splittings have had only one test against measurement (Sakano et al., arXiv:1205.3005)."}, "notes": ["The bands, and so the gap, were made self-consistent with spin–orbit coupling, with no atom moved.", "The crystal has an inversion, which with time reversal keeps every level twofold, so no band's spins are split.", "Coordinates of k are in the reciprocal axes of the conventional cell.", "The remaining notes are on the crystal's structure and ground state.", "The gap of a halide in r²SCAN is typically 25 to 35% too narrow, by our tests."], "values": {"r²SCAN_gap_without_the_coupling_eV": 5.77, "r²SCAN_gap_with_the_coupling_eV": 5.76, "valence_top_at": "near k = (0.33, 0.33, 0.42)", "conduction_bottom_at": "Γ", "valence_spin_splitting_meV": 0, "valence_spin_splitting_coefficient_α_eV_Å": 0, "conduction_spin_splitting_meV": 0, "conduction_spin_splitting_coefficient_α_eV_Å": 0}, "structure": {"cell": {"a": 5.196, "c": 9.619}, "sites": [["Na", "2b", 0, 0, 0], ["Zn", "2c", "1/3", "2/3", 0.25], ["Ga", "2d", "2/3", "1/3", 0.25], ["F", "12i", 0.0196, 0.3726, 0.6409]], "relaxed_in": "r²SCAN", "starting_structure": "a calculated one from the Alexandria database"}, "ground_state": {"method": "r²SCAN", "program": "dft", "energy_above_hull_meV_per_atom": 0, "magnetic_order": "none"}, "notes_on_the_results": {"notes": ["Without the coupling, neither edge is a threefold level that lies clear of the other bands, so no split-off energy is given."]}, "run_times": {"this_property": ["r²SCAN+SOC single point with band energies (18 atoms, 48 k-points, with a search for the band edges over many further k-points): 15 s on 16 vCPUs (AMD EPYC)."]}}